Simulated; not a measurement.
{"formula": "CaCu2Ga5", "space_group": "Immm", "property": "Bader charges", "method": {"name": "r²SCAN, with Bader's analysis of the density", "program": "our DFT code", "known_error": "In our tests on over 100 crystals, our DFT code's and VASP's mean charges of an element differed by 0.01 e in the median, and by about 0.3 e at most, in perchlorates, where our DFT code's match a calculation with all the electrons."}, "notes": ["A Bader charge is not an oxidation state: in a salt it's usually smaller, and in an alloy it also counts how the atoms share the space.", "Our own script averages the atoms' charges, and gives any maximum of the density on a bond between two like atoms of a non-metal or metalloid to those atoms.", "Electrons between the atoms, as in an electride, count as an atom's unless the density has a maximum there."], "structure": {"cell": {"a": 3.96, "b": 7.093, "c": 9.696}, "sites": [["Ca", "2a", 0, 0, 0], ["Cu", "4j", 0.5, 0, 0.2534], ["Ga", "2d", 0.5, 0, 0.5], ["Ga", "8l", 0, 0.1914, 0.3513]], "relaxed_in": "r²SCAN", "starting_structure": "a calculated one from the Alexandria database"}, "values": {"mean_charges_e": {"Ca": 1.41, "Cu": -0.52, "Ga": -0.07}, "mean_basin_volumes_Å3": {"Ca": 14.4, "Cu": 16.1, "Ga": 17.9}}, "ground_state": {"method": "r²SCAN", "program": "our DFT code", "energy_above_hull_meV_per_atom": 33, "magnetic_order": "none"}, "notes_on_the_results": {"notes": ["The remaining notes are on the crystal's structure and ground state.", "The crystal's relaxation began in space group C2/m with 8 atoms in the primitive cell, and ended within 0.03 Å of the higher symmetry of space group Immm."]}, "run_times": {"this_property": ["Our DFT code, r²SCAN single point with Bader charges (8 atoms, 640 k-points): 15 s on 16 vCPUs (AMD EPYC)."]}}